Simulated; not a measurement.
{"formula": "YInSeS", "space_group": "P-6m2", "property": "effective masses", "method": {"name": "r²SCAN+rVV10 without spin–orbit coupling or phonons, as the bare bands' conductivity masses, averaged over each edge's carriers at 300 K", "program": "The DFT code and BoltzTraP2 26.3.1", "known_error": "In our tests against HSE06 with spin–orbit coupling, r²SCAN's mean masses were 8% off for the electrons of 12 semiconductors and 13% off for the holes of nine, which were mostly too light."}, "notes": ["A carrier's mass is the harmonic mean over directions.", "The distance to the next band is the least at one k-point, among the states within 0.1 eV of the edge.", "Spin–orbit coupling on its heavy atoms can change the masses markedly."], "caution": "The crystal's structure or ground state is in some doubt; see the notes after the results.", "values": {"electron_mass_mₑ": 0.59, "electron_masses_by_direction_mₑ": {"in the ab plane": 0.52, "along c": 0.78}, "electron_density_of_states_mass_mₑ": 0.86, "effective_density_of_conduction_states_at_300_K_per_cm3": 2e+19, "conduction_bottom_at": "K", "distance_to_the_next_conduction_band_eV": 0.46, "hole_mass_mₑ": 0.3, "hole_masses_by_direction_mₑ": {"in the ab plane": 0.48, "along c": 0.17}, "hole_density_of_states_mass_mₑ": 0.33, "effective_density_of_valence_states_at_300_K_per_cm3": 4.7e+18, "valence_top_at": "Γ", "distance_to_the_next_valence_band_eV": 1.25}, "structure": {"cell": {"a": 4.017, "c": 15.207}, "sites": [["Y", "2g", 0, 0, 0.2426], ["In", "1c", "1/3", "2/3", 0], ["In", "1f", "2/3", "1/3", 0.5], ["Se", "2h", "1/3", "2/3", 0.3517], ["S", "2i", "2/3", "1/3", 0.1453]], "relaxed_in": "r²SCAN+rVV10", "starting_structure": "a calculated one from the Open Quantum Materials Database"}, "ground_state": {"method": "r²SCAN+rVV10", "program": "dft", "energy_above_hull_meV_per_atom": 73, "magnetic_order": "none"}, "notes_on_the_results": {"notes": ["The remaining notes are on the crystal's structure and ground state.", "At its size, the gap in r²SCAN+rVV10 is typically 20 to 40% too narrow, by our tests, and can be under half the real one."]}, "run_times": {"this_property": ["r²SCAN+rVV10 single point with band energies, 2 runs (8 atoms, 128 k-points): 12 s (bands at 28 k-points) and 14 s (bands at 40 k-points) on 4 vCPUs (AMD EPYC).", "r²SCAN+rVV10 single point with band energies, 4 runs (8 atoms, 128 k-points): from 10 s (bands at 93 k-points) to 15 s (bands at 320 k-points) on 16 vCPUs (AMD EPYC), summing to 51 s.", "BoltzTraP2, band interpolation and Boltzmann transport (8 atoms, 4 bands, 243 irreducible k-points): 13 s on 4 vCPUs (Intel Xeon).", "Together these used 16 vCPU-minutes."]}}